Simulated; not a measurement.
{"series": "SiH3N(CH3)2* → SiH2N(CH3)2* + H* on δ-Ni₂Si(100)", "what_changes": "the layer that covers the face", "about": "These values are gathered from the members' own records, and the series may have further members that aren't given here. A pair of members is compared in the methods that have both. The methods disagree on it if two put it in opposite orders, each by more than any stated margin, and it's otherwise too close to tell if one is within that margin. Signs are counted likewise. A percentage is null where the mean size is within the margin. Agreement between methods doesn't show that they're right.", "quantities": [{"quantity": "the top above the free molecule, in eV", "methods_and_checks": ["Plane-wave PAW DFT. rev-vdW-DF2 made the structures and vibrations, from starts that learned potentials proposed, and r²SCAN+rVV10, optB88-vdW and RPBE are single points on those structures. optB88-vdW is close kin to rev-vdW-DF2, so their agreement shows little. RPBE has no dispersion, so it binds large fragments too weakly, to the slab and to each other. A star marks what is adsorbed. Energies are electronic, with no zero-point energy unless they say so. PET-MAD ran with D3 dispersion. A covered cell keeps its whole layer, and no barrier to getting through that is counted. Against 15 barriers of small molecules on Ru, Rh, Ir and NiAl, derived from measurements (three are those of functionals that match molecular beams, one of them RPBE), the mean absolute error was 0.41 eV (46% of the mean size) in rev-vdW-DF2, 0.50 (55%) in r²SCAN+rVV10, 0.35 (39%) in optB88-vdW and 0.16 (18%) in RPBE. On average rev-vdW-DF2 put the 7 from the gas 0.56 eV (77%) too low, the 5 splittings on the surface 0.29 eV (31%) too low and the 3 recombinations 0.28 eV (22%) too high. In rev-vdW-DF2, 29 differences between them of over 0.2 eV (0.87 on average) were 58% off, and 86% had the right sign. So rev-vdW-DF2 missed our pass mark (0.2 eV and 25%, with differences under 50% off and 85% right in sign). RPBE met it. Trends between faces are barely tested. No measured case had a halogen, a precursor or a large ligand, or was on Mo or a silicide. That check is of clean faces. Among spectators only two values were checked, water's binding among O on Ru and CO's barrier to burning among O on Rh (with 0.44 of a layer, against the measured 0.5), and the mean absolute error was 0.18 eV (20% of the mean size) in rev-vdW-DF2, 0.33 (37%) in r²SCAN+rVV10, 0.18 (21%) in optB88-vdW and 0.27 (30%) in RPBE. These are too few for a pass."], "members": [{"member": "none", "rev-vdW-DF2": -2.1, "r²SCAN+rVV10": -2.43, "optB88-vdW": -1.98, "RPBE": -1.07}, {"member": "iPr-amd*, 2 in the cell, or 1.3 a nm² (iPr-amd is N,N'-diisopropylacetamidinate, C8H17N2)", "note": "Its own record lists doubts. ", "rev-vdW-DF2": -1.47, "r²SCAN+rVV10": -1.82, "optB88-vdW": -1.37, "RPBE": -0.1}, {"member": "CH2CHCH2*, 3 in the cell, or 2.9 a nm²", "note": "Its own record lists doubts. ", "rev-vdW-DF2": -1.42, "r²SCAN+rVV10": -1.77, "optB88-vdW": -1.34, "RPBE": 0.0}, {"member": "PF3*, 3 in the cell, or 2.9 a nm²", "note": "Its own record lists doubts. ", "rev-vdW-DF2": -1.86, "r²SCAN+rVV10": -2.11, "optB88-vdW": -1.87, "RPBE": -0.39}, {"member": "N(CH3)2*, 4 in the cell, or 3.8 a nm²", "note": "Its own record lists doubts. ", "rev-vdW-DF2": -1.2, "r²SCAN+rVV10": -1.61, "optB88-vdW": -1.27, "RPBE": 0.5}, {"member": "CO*, 6 in the cell, or 5.7 a nm²", "note": "Its own record lists doubts. ", "rev-vdW-DF2": -1.56, "r²SCAN+rVV10": -1.85, "optB88-vdW": -1.54, "RPBE": -0.37}, {"member": "Cl*, 6 in the cell, or 5.7 a nm²", "note": "Its own record lists doubts. ", "rev-vdW-DF2": -1.71, "r²SCAN+rVV10": -2.03, "optB88-vdW": -1.7, "RPBE": -0.56}, {"member": "Si*, 14 in the cell, or 13.4 a nm²", "note": "Its own record lists doubts.", "rev-vdW-DF2": -0.48, "r²SCAN+rVV10": -0.76, "optB88-vdW": -0.39, "RPBE": 0.65}, {"member": "Ni*, 24 in the cell, or 22.9 a nm²", "note": "Its own record lists doubts.", "rev-vdW-DF2": -2.63, "r²SCAN+rVV10": -2.83, "optB88-vdW": -2.48, "RPBE": -1.32}], "agreement": {"margin": 0.05, "all methods but RPBE": {"on_each_member's_sign": {"agree": 9, "disagree": 0}, "on_each_pair's_order": {"agree": 34, "disagree": 0, "too_close_to_tell": 2}}, "all methods": {"on_each_member's_sign": {"agree": 6, "disagree": 2, "too_close_to_tell": 1}, "on_each_pair's_order": {"agree": 32, "disagree": 1, "too_close_to_tell": 3}}, "r²SCAN+rVV10 against rev-vdW-DF2": {"on_each_member's_sign": {"agree": 9, "disagree": 0}, "on_each_pair's_order": {"agree": 34, "disagree": 0, "too_close_to_tell": 2}, "mean_difference": -0.309, "mean_absolute_difference_as_percent_of_the_mean_size": 19.3, "mean_absolute_difference_in_changes_between_members_as_percent_of_their_mean_size": 10.6}, "optB88-vdW against rev-vdW-DF2": {"on_each_member's_sign": {"agree": 9, "disagree": 0}, "on_each_pair's_order": {"agree": 35, "disagree": 0, "too_close_to_tell": 1}, "mean_difference": 0.0544, "mean_absolute_difference_as_percent_of_the_mean_size": 4.5, "mean_absolute_difference_in_changes_between_members_as_percent_of_their_mean_size": 12.2}, "RPBE against rev-vdW-DF2": {"on_each_member's_sign": {"agree": 6, "disagree": 2, "too_close_to_tell": 1}, "on_each_pair's_order": {"agree": 33, "disagree": 1, "too_close_to_tell": 2}, "mean_difference": 1.31, "mean_absolute_difference_as_percent_of_the_mean_size": 81.6, "mean_absolute_difference_in_changes_between_members_as_percent_of_their_mean_size": 35.6}}}]}